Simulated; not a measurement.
{"formula": "Y2NiB4O10", "space_group": "P2_1/c", "property": "Bader charges", "method": {"name": "r²SCAN+U (U = 2.4 eV on Ni), with Bader's analysis of the density", "program": "our DFT code", "known_error": "In our tests on over 100 crystals, our DFT code's and VASP's mean charges of an element differed by 0.01 e in the median, and by about 0.3 e at most, in perchlorates, where our DFT code's match a calculation with all the electrons."}, "notes": ["Sites are numbered by element in the order of the structure's list, and are given only where an element's atoms differ by 0.05 e or more.", "A Bader charge is not an oxidation state: in a salt it's usually smaller, and in an alloy it also counts how the atoms share the space.", "Our own script averages the atoms' charges, and gives any maximum of the density on a bond between two like atoms of a non-metal or metalloid to those atoms.", "The remaining notes are on the crystal's structure and ground state.", "In our tests on oxides of divalent Mn or Ni, the gap in r²SCAN with a U was mostly too narrow, by up to 1.8 eV.", "r²SCAN+U can choose the wrong magnetic order, or give one to a crystal that really has none."], "caution": "The crystal's structure or ground state is in some doubt; see the notes after the results.", "values": {"mean_charges_e": {"Y": 2.29, "Ni": 1.31, "B": 2.43, "O": -1.56}, "charges_of_unlike_sites_e": {"O1": -1.53, "O2": -1.54, "O3": -1.56, "O4": -1.6, "O5": -1.57}, "mean_basin_volumes_Å3": {"Y": 11.9, "Ni": 8.8, "B": 1.2, "O": 11.6}}, "structure": {"cell": {"a": 4.516, "b": 7.241, "c": 9.372, "beta": 91.37}, "sites": [["Y", "4e", 0.0041, 0.1011, 0.6653], ["Ni", "2a", 0, 0, 0], ["B", "4e", 0.4639, 0.0966, 0.1601], ["B", "4e", 0.4716, 0.7363, 0.0856], ["O", "4e", 0.2236, 0.5964, 0.3344], ["O", "4e", 0.2509, 0.6095, 0.0401], ["O", "4e", 0.3222, 0.5913, 0.6423], ["O", "4e", 0.3285, 0.1714, 0.2939], ["O", "4e", 0.3326, 0.2061, 0.0362]], "relaxed_in": "r²SCAN+U (U = 2.4 eV on Ni)", "starting_structure": "a guess, made by putting other elements into another crystal's structure, and relaxing or resizing it with learned potentials"}, "ground_state": {"method": "r²SCAN+U", "program": "our DFT code", "energy_above_hull_meV_per_atom": 0, "magnetic_order": "ferromagnetic", "kind_of_order_is_decided_in_this_method": false}, "notes_on_the_results": {"notes": ["The remaining notes are on the crystal's structure and ground state.", "The magnetic order is undecided, since the lowest states are too close to rank with confidence.", "The gap depends on the order: in r²SCAN+U and on the same k-points, another state, with opposed spins and no net moment, has a gap that is 0.09 eV wider."]}, "run_times": {"this_property": ["Our DFT code, r²SCAN+U single point with Bader charges (34 atoms, 120 k-points, spin-polarised): 75 s on 16 vCPUs (AMD EPYC)."]}}